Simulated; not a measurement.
{"formula": "Be2TeS", "space_group": "I-42d", "property": "point defect", "of": {"defect": "P on S's site"}, "method": {"name": "r²SCAN supercell at one k-point, searched from several starting structures in PBEsol, corrected for its size, and set against HSE06's band edges", "program": "VASP 6.6.1, with our DFT code for the band edges and the permittivity, and pydefect 0.10.1 for the correction", "known_error": "Twenty-four acceptors' levels were 0.26 eV from measured ones on average, and mostly too deep, and localised holes were up to 0.8 eV too deep; formation energies were 0.5 eV off for Schottky and Frenkel pairs, nearly all in halides, and a like calculation of neutral oxygen vacancies was 0.8 eV off."}, "notes": ["Charges from +3 to −1 were calculated, in a supercell of 48 atoms whose images lie 9.8 Å apart. There, at one mean-value k-point, away from Γ, VASP relaxed 13 defect structures with PBEsol, and then, with r²SCAN, the best at each charge that the defect held. A relaxation stops, often at its first step in the second functional, once it is predicted to gain under 4 meV more in the first or 8 meV in the second, and that gain is counted. One that runs out of steps may have up to 50 meV left. The size correction (after Kumagai and Oba) uses a static permittivity of 8.0 to 8.1 by axis.", "The remaining notes are on the crystal's structure and ground state.", "The gap in r²SCAN is typically 20 to 30% too narrow, by our tests.", "With spin–orbit coupling a gap in r²SCAN is usually too narrow, so it needn't be nearer the real one than the gap without."], "caution": "Some of these results are doubtful; see the notes after them.", "structure": {"cell": {"a": 5.266, "c": 10.492}, "sites": [["Be", "8d", 0.2965, 0.25, 0.125], ["Te", "4a", 0, 0, 0], ["S", "4b", 0, 0, 0.5]], "relaxed_in": "r²SCAN", "starting_structure": "a calculated one from the Alexandria database"}, "values": {"host_band_gap_eV": 2.99, "stable_charges": [0, -1], "further_charges_may_be_stable": true, "transition_levels": [{"charges": "0/-1", "above_valence_band_eV": 0.83, "below_conduction_band_eV": 2.16}], "formation_energy_with_fermi_level_at_valence_band_top_eV": {"0": 0.84, "-1": 1.67}, "formation_energy_with_fermi_level_in_mid_gap_eV": 0.17, "growth_for_these_energies": {"favours_the_defect": "most", "chemical_potentials_from_elements_at_0_K_eV": {"P": -0.49, "S": -2.22}, "in_equilibrium_with": ["the phases into which the crystal would decompose, in its place", "solid BeS from the Materials Project", "solid Be₃P₂ (structure by analogy)", "solid BeP₂ from the Materials Project"]}, "unpaired_electrons": {"0": 1, "-1": 0}}, "ground_state": {"method": "r²SCAN", "program": "our DFT code", "energy_above_hull_meV_per_atom": 72, "magnetic_order": "none"}, "notes_on_the_results": {"notes": ["Aligned by the mean electrostatic potential, HSE06's valence-band top lies 0.35 eV below r²SCAN's, and its conduction-band bottom 0.02 eV above r²SCAN's, whose gap is 2.62 eV with the supercell's settings. These values leave out spin–orbit coupling, which narrows the ground state's gap by 0.12 eV. Unless it is said below, a deep level stays put while those edges move, so its depth changes by that edge's shift.", "At the level (0/−1) the hole is localised on and around one P (one with 4 Be neighbours), though it is at the point of spreading. Its energy is taken from the orbital that it empties, in the distorted cell with that orbital filled, since r²SCAN would spread it out, and moves with the valence-band top from r²SCAN to HSE06. In our tests holes that spread this far over their neighbours came out 0.2 to 0.3 eV too deep in a cell of the usual size. It isn't known whether the defect can turn positive, since no starting structure put a second hole into the first one's distortion.", "At a charge of −1, it has 4 Be at 2.11 Å, where S had 4 Be at 2.15 Å. At a charge of 0 the defect has the localised hole. 27% of its orbital is on one P, with 24% in all on two Te and 14% in all on two Be nearby. The P's 4 bonds to Be, of 2.11 Å, lengthen by between 0.01 and 0.11 Å.", "These energies put the crystal 72 meV per atom above its competing phases of other formulas, so it is taken as level with them, which narrows the chemical potentials' range or fixes them.", "The following capture's numbers are only for information, and aren't settled, since the carrier is loosely trapped, and in GaN such a one's emission came out 0.8 eV too low. At a charge of 0 the defect can capture an electron from the conduction-band bottom, which frees 2.16 eV. The atoms then move, by 1.5 amu^½ Å in mass-weighted distance, and give 0.30 eV to phonons, so the emission peaks at 1.86 eV. Of that relaxation, 0.08 eV is the correction for the cell's size, mostly for the ions' polarisation beyond it. The motion and its forces are only those within the cell. By the forces that set off that motion, the phonons' mean energy is 60 meV, and so the Huang–Rhys factor is 5.1. That makes the band 0.32 eV wide at half its height in the cold, and 0.35 eV at 300 K. The two states' parabolas cross 2.8 eV up, which is the classical barrier to capture without light. Any error in HSE06's gap passes into these energies.", "These numbers aren't settled, and are only for information. With the Fermi level at the valence-band top, the formation energy came out at 2.93 eV at a charge of +3, 1.95 eV at +2 and 1.07 eV at +1.", "With the Fermi level less than 1.33 eV below the conduction-band bottom its energy is below zero, so it would form until it had pushed the Fermi level back. No growth is in equilibrium with so unstable a crystal. Its own atoms' chemical potentials are on average 0.07 eV higher than those that are used, and one element's may be many times that, which would shift the formation energies, but not the levels.", "Only the nearest neighbours are listed, so longer bonds may be left out. HSE06 often makes so wide a gap too narrow, by a few tenths of an eV or, in the widest, by over 2 eV, so levels may lie further from one edge or both than is given, and one just inside the true gap may be missed. The edges' error also passes into the formation energies of charged states, and of those with a shallow or localised carrier."]}, "run_times": {"this_property": ["Our DFT code, HSE06 single point with band energies (8 atoms, 75 k-points, bands at 1 k-point): 39 s on 16 vCPUs (Intel Xeon).", "Our DFT code, r²SCAN single point with band energies (8 atoms, 147 k-points, bands at 4 k-points): 8 s on 4 vCPUs (Intel Xeon).", "Our DFT code, r²SCAN DFPT Γ-point phonons, permittivity and Born charges with their ground state (8 atoms, 5×5×5 k-mesh, further k-points of its own for the field's response): 18 s on 16 vCPUs (AMD EPYC).", "pydefect, finite-size charge corrections, 24 runs: 2 to 3 s each on 4 vCPUs (Intel Xeon), summing to 55 s.", "Its runs, timed or not, include those on the perfect crystal, and any on an element, but not those behind its hull of competing phases."]}}